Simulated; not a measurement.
{"formula": "Y2Si2O7", "space_group": "C2/m", "property": "surface energy and band edges", "of": {"face": "(1 1 0)", "termination": "2 O, with Y at 0.41 Å beneath it as cut"}, "method": {"name": "r²SCAN on a slab, with HSE06 for the band edges that are marked so", "program": "dft", "known_error": "In our tests on ten faces, ionisation energies were on average 0.4 eV off in HSE06 and 0.8 in r²SCAN, and up to 1.1 and 1.7 too low (MgO), and seven faces' affinities 0.3 and 0.4 eV off on average, and up to 0.9 and 1.2; the surface energy is untested."}, "notes": ["The band edges are the crystal's own, and leave out the face's states in the gap.", "The cut breaks 15.0 Y–O (2.25 to 2.32 Å) bonds per nm², for the two new faces together.", "The slab is bare and stoichiometric. A learned potential (PET-OMat) chose its cut and starting positions, from which r²SCAN relaxed it, with its middle held. A reconstruction may have been missed.", "The remaining notes are on the crystal's structure and ground state.", "The gap in r²SCAN is typically 20 to 30% too narrow, by our tests."], "values": {"surface_energy_J_per_m2": 1.15, "ionisation_energy_eV": 7.04, "electron_affinity_eV": 1.59, "ionisation_energy_hse06_eV": 7.83, "electron_affinity_hse06_eV": 1.23, "gap_at_face_eV": 4.82, "filled_surface_states_above_valence_top_eV": 0.47, "empty_surface_states_below_conduction_bottom_eV": 0.16, "tensile_surface_stress_averaged_over_directions_N_per_m": 1.8, "outer_atoms_move_out_from_slab_middle_A": {"O": {"least": -0.15, "greatest": 0.09}}}, "structure": {"cell": {"a": 6.884, "b": 8.992, "c": 4.733, "beta": 101.81}, "sites": [["Y", "4g", 0, 0.3066, 0], ["Si", "4i", 0.2178, 0, 0.4127], ["O", "2c", 0, 0, 0.5], ["O", "4i", 0.3798, 0, 0.7143], ["O", "8j", 0.2357, 0.1489, 0.2224]], "relaxed_in": "r²SCAN", "starting_structure": "a measured one from the Crystallography Open Database", "slab": {"atoms": 33, "thickness_A": 16.2, "surface_cell": {"a": 4.73, "b": 5.66, "gamma": 82.9}}}, "ground_state": {"method": "r²SCAN", "program": "dft", "energy_above_hull_meV_per_atom": 0, "magnetic_order": "none"}, "run_times": {"this_property": ["The learned potential PET-OMat, first guess at the structure, which DFT may not use (11 atoms): 12 s on 4 vCPUs (AMD EPYC).", "The learned potential PET-OMat, screening and relaxations of candidate slabs, 3 runs (at most 128 atoms): from 61 s (1 face) to 8.8 min (14 faces) on 16 vCPUs (Intel Xeon), summing to 12 min.", "r²SCAN relaxation in a fixed cell, 6 runs (cell with vacuum): from 28 s (33 atoms, 12 k-points, 6 steps) to 92 s (66 atoms, 9 k-points, 6 steps) on 16 vCPUs, summing to 5.9 min.", "r²SCAN single point, 6 runs (cell with vacuum): from 6 s (22 atoms, 20 k-points) to 32 s (66 atoms, 12 k-points) on 16 vCPUs (AMD EPYC), summing to 96 s.", "r²SCAN single point, 6 runs: from 7 s (11 atoms, 90 k-points) to 35 s (33 atoms, 15 k-points, cell with vacuum) on 4 vCPUs (Intel Xeon), summing to 99 s.", "r²SCAN single point with band energies, 3 runs (cell with vacuum): from 21 s (33 atoms, 20 k-points, bands at 38 k-points) to 71 s (66 atoms, 12 k-points, bands at 29 k-points) on 16 vCPUs (AMD EPYC), summing to 2.1 min.", "r²SCAN single point with band energies, 2 runs (11 atoms, bands at 1 k-point): 5 s (36 k-points) and 6 s (54 k-points) on 4 vCPUs (Intel Xeon).", "HSE06 single point with band energies (11 atoms, 36 k-points, bands at 2 k-points): 27 s on 16 vCPUs (AMD EPYC).", "HSE06 single point, 3 runs (cell with vacuum): from 60 s (22 atoms, 9 k-points) to 4.8 min (44 atoms, 6 k-points) on 16 vCPUs, summing to 8.0 min.", "Together these used 8.1 vCPU-hours.", "These runs were for 3 cuts of its faces together."]}}